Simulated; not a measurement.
{"formula": "Ba3CaNp2O9", "space_group": "C2", "property": "orbital make-up of the electronic states", "method": {"name": "r²SCAN+U (U = 1 eV on Np), with Löwdin's projections of the states", "program": "dft", "known_error": "We haven't tested it with a U on an f shell, and without a U another choice of orbitals often changes a share by 10 to 60% of itself, and typically moves a centre by 0.1 eV, or by 0.3 for an early metal's d and 0.7 for a metal's p."}, "notes": ["The DFT code projects the states on free atoms' orbitals, made orthogonal by Löwdin's method, and our own script averages over energy, so counts and shares are approximate.", "A shell's centre is the mean energy of the middle 80% of its filled states, over all its element's atoms, and its marks are the means around their 10% and 90% points. Its count includes its share of the bonds, so a formally empty shell has one too.", "What a shell has below the lowest energy that is counted, as in the 2s bands of N, O and F, is left out, so its count can be short.", "Energies are from the valence-band top, and states are counted down to −12 eV, or −17 for Ba 5p. A shell may have gaps between its marks, so its centre is a mean and needn't be a level. Weight in a distant band can pull a mark far out, and the centre too.", "The U lowers the filled states of the shell that it acts on and raises the empty ones, so these figures depend on its size.", "In reality the 5f states of Np are much changed by spin–orbit coupling and by correlation, which are left out, so their figures are only a rough guide.", "The shares of the highest filled and the lowest empty state are means over any states that are degenerate with them. Those within 0.3 eV can differ, since a flatter band nearby can outweigh that state.", "The rest of the states lies in shells that aren't named, such as most elements' outer s, or in no orbital, as between the atoms. Most metals' empty p shells aren't projected on, so their neighbours' counts and shares take in part of that weight.", "The empty d shells of Ba and Ca are projected on for the shares, and not for the counts.", "The d shells of Ba, Ca and Np are wide enough to take in part of the neighbours' states, so their weight in the filled states can be too high.", "These states are calculated without spin–orbit coupling, which would split Ba 5p.", "The remaining notes are on the crystal's structure and ground state.", "The ground state's moments on neptunium are the spins alone, without the orbital moments that spin–orbit coupling brings. The real moments on neptunium, and their order, may be quite different, or they may vanish.", "With spin–orbit coupling a gap in r²SCAN+U is usually too narrow, so it needn't be nearer the real one than the gap without.", "r²SCAN+U can choose the wrong magnetic order, or give one to a crystal that really has none."], "caution": "The crystal's structure or ground state is in some doubt; see the notes after the results.", "structure": {"cell": {"a": 10.623, "b": 6.199, "c": 7.543, "beta": 90.06}, "sites": [["Ba", "2a", 0, 0, 0], ["Ba", "4c", 0.1635, 0.4856, 0.653], ["Ca", "2b", 0, 0.983, 0.5], ["Np", "4c", 0.1659, 0.4904, 0.1656], ["O", "2a", 0, 0.5636, 0], ["O", "4c", 0.0634, 0.2464, 0.3057], ["O", "4c", 0.1062, 0.718, 0.3405], ["O", "4c", 0.1741, 0.9285, 0.6834], ["O", "4c", 0.2243, 0.259, 0.9754]], "relaxed_in": "r²SCAN+U (U = 1 eV on Np)", "starting_structure": "a calculated one from the Alexandria database"}, "values": {"filled_shells": {"Ba 5p": {"electrons_per_atom": 5.9, "centre_eV": -12.32, "lower_mark_eV": -12.5, "upper_mark_eV": -11.9}, "Np 6d": {"electrons_per_atom": 1.6, "centre_eV": -4.02, "lower_mark_eV": -4.7, "upper_mark_eV": -3.0}, "Np 5f": {"electrons_per_atom": 3.6, "centre_eV": -1.76, "lower_mark_eV": -3.5, "upper_mark_eV": -0.1}, "O 2p": {"electrons_per_atom": 4.9, "centre_eV": -2.97, "lower_mark_eV": -4.4, "upper_mark_eV": -1.8}}, "shares_within_0.3_eV_of_the_valence_band_top_percent": {"Np 5f": 76, "O 2p": 19, "Ba 5d": 2, "Np 6d": 1, "the rest": 1}, "shares_within_0.3_eV_of_the_conduction_band_bottom_percent": {"Np 5f": 84, "O 2p": 10, "Ba 5d": 2, "Np 6d": 1, "Ca 3d": 1, "the rest": 2}, "shares_of_the_highest_filled_state_percent": {"Np 5f": 73, "O 2p": 23, "Ba 5d": 1, "Np 6d": 1, "the rest": 1}, "shares_of_the_lowest_empty_state_percent": {"Np 5f": 88, "O 2p": 6, "Ba 5d": 2, "Np 6d": 1, "Ca 3d": 1, "the rest": 1}}, "ground_state": {"method": "r²SCAN+U", "program": "dft", "energy_above_hull_meV_per_atom": 37, "magnetic_order": "antiferromagnetic"}, "notes_on_the_results": {"notes": ["The highest energy at which Ba 5p holds most of the states is −12.06 eV, and the next band begins 7.10 eV above that.", "The remaining notes are on the crystal's structure and ground state.", "The crystal's relaxation began in space group P-3m1 with 15 atoms in the primitive cell, and didn't keep that symmetry.", "The electrons with a U may settle in several states, and this is the lowest that a search found in this cell. An order of f orbitals can distort a crystal far more here than it really does."]}, "run_times": {"this_property": ["r²SCAN+U single point with density of states, 2 runs (30 atoms, 5×5×5 k-mesh, 11×11×11 k-mesh for the density of states, spin-polarised): 8.8 to 18 min each on 16 vCPUs.", "Of these, the runs added for the analysis of the shells (methods run: r²SCAN+U) used 4.8 vCPU-hours.", "Of these, the runs added for the analysis of the band edges (methods run: r²SCAN+U) used 2.4 vCPU-hours.", "A calculation may also rest on runs that weren't added for it."]}}